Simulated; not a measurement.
{"formula": "Cs2NaCrBr6", "space_group": "P-3m1", "property": "magnetocrystalline anisotropy and orbital moments", "method": {"name": "r²SCAN with spin–orbit coupling, in the projected form, by second variation", "program": "dft", "known_error": "On insulators with first-row d³ or high-spin d⁵ ions in our tests, it missed the measured anisotropy by up to 0.35 meV per magnetic atom. On eight of those in the DFT code, second variation missed by up to 0.13 meV, which was half of that crystal's measured value, and gave the wrong sign for one with a tiny anisotropy. r²SCAN has no unique form for spins that can tilt. On 60 random magnets with small cells, in the DFT code but with older PAW data and coarser k-meshes, the spin–orbit part in its multicollinear form, which we trust less, differed from the projected form's by a median of 21%, and had the other sign for 6. In the projected form, second variation came within 10% of self-consistent runs for 56 of the 58 of those that had both."}, "notes": ["These values belong to the calculated collinear order, which may well not be the real one, and another order would have others.", "Spin–orbit coupling is added to the collinear state by second variation. In r²SCAN the spin moments within atomic spheres are Cr ±2.86 μB. This calculation leaves out the U, so its moments and gap differ from the ground state's. Without spin–orbit coupling, and on a rough k-mesh, the gap is about 2.4 eV.", "The anisotropy is for 0 K, and includes the dipolar energy. We haven't tested the orbital moments against measurements.", "The remaining notes are on the crystal's structure and ground state.", "In our tests on five chlorides and bromides, the gap in r²SCAN with a U was up to 1.5 eV too narrow.", "r²SCAN+U+rVV10 can choose the wrong magnetic order, or give one to a crystal that really has none."], "values": {"anisotropy_constant_MJ_per_m3": 0.0052, "anisotropy_energy_meV_per_magnetic_atom": 0.01, "easy_axis": "[−0.17 0.17 1]", "hard_axis": "[1 −1 0.63]", "direction_is_clear_of_the_known_error": false, "orbital_moments_μB": {"spins along [−0.17 0.17 1]": {"Cr": 0.016, "Br": 0.003}, "spins along [110]": {"Cr": 0.014, "Br": 0.003}}}, "structure": {"cell": {"a": 7.485, "c": 6.69}, "sites": [["Cs", "2d", "1/3", "2/3", 0.2581], ["Na", "1a", 0, 0, 0], ["Cr", "1b", 0, 0, 0.5], ["Br", "6i", 0.1616, 0.8384, 0.7154]], "relaxed_in": "r²SCAN+U+rVV10 (U = 1 eV on Cr)", "starting_structure": "a calculated one, made by putting other elements into a structure from the Materials Project or the Crystallography Open Database and relaxing it with the learned potential PET-OMat"}, "ground_state": {"method": "r²SCAN+U+rVV10", "program": "dft", "energy_above_hull_meV_per_atom": 6, "magnetic_order": "antiferromagnetic"}, "notes_on_the_results": {"notes": ["In the calculated order, spins are opposed in all of the Cr–Cr pairs at 6.69 Å and in 2/3 at 7.49 Å. The real crystal's pattern can be another.", "The easiest direction comes out as [−0.17 0.17 1]. Spins along [110] cost 0.0105 meV per magnetic atom more, and along [1 −1 0.63], the hardest, 0.0204. The barrier between the first two is K = 0.0052 MJ/m³. K is less than semilocal functionals usually miss by in an insulator, so which direction is easier isn't settled. The order has less symmetry than the crystal, and this is for the domain whose spins are reversed by the shortest step along a and kept by that along [110].", "In meV per magnetic atom, the energy along [110] less that along [−0.17 0.17 1] is made of +0.0149 from spin–orbit coupling in second variation and −0.0045 from the dipolar fields between the atoms (without a sample's shape). Half the change in each element's spin–orbit energy is Cs +0.0002, Na +0.0001, Cr −0.0060, Br +0.0200. That splits what two elements cause together equally between them, and would add up to the first part if second order were exact.", "Orbital moments are means over a site's atoms, projected on orthogonalised (Löwdin) atomic orbitals, in second variation, and positive where parallel to the atom's spin.", "The dipolar part is summed over the spin density of the run without spin–orbit coupling. It leaves out each atom's field on itself, taking an atom to be all the points that lie nearest to it. With touching spheres as the atoms, it would be −0.0042 meV per magnetic atom, in place of −0.0045.", "In its projected form, r²SCAN sees the spin density only along the direction that is being tested, so a tilt of the spins away from that direction has no exchange field.", "The finest k-mesh has 144 points, with a smearing of 0.05 eV. The directions are compared by their free energies at that smearing. The PAW data and the cutoff, of 528 eV, are the defaults of the DFT code."]}, "run_times": {"this_property": ["r²SCAN single point (20 atoms, 18 k-points, spin-polarised): 8 s on 8 vCPUs (Intel Xeon).", "NumPy and SciPy, dipolar sum over the spin density: 7 s on 8 vCPUs (Intel Xeon).", "r²SCAN single point with force-theorem magnetic anisotropy, continued from the converged state, 2 runs (20 atoms, 18 k-points, spin-polarised): 27 s and 72 s (144-point k-mesh for the non-self-consistent bands) on 8 vCPUs (Intel Xeon).", "Together these used 15 vCPU-minutes."]}}